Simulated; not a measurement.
{"fragment": "CH3C(O)2CHCO", "formula": "C4H4O3", "face": "Ir(100)", "about": "Part of a network of reactions for the thermal atomic layer deposition of Ir on itself. The slab was cut from the crystal at rev-vdW-DF2's lattice (a = 3.859 Å), and is 7.7 Å thick, with its lowest 60% of atoms held. In rev-vdW-DF2 its surface energy is 22% above that of the lowest face that was tried, (111). In rev-vdW-DF2's tests of this slab with Cl, CO and an adatom, a finer k-mesh than the energies' moved an energy of adsorption by up to 0.009 eV (0.5%), a wider cell (where the site was the same) by 0.02 eV (0.9%), and more held layers by 0.06 eV (3.3%), where the percentages are of those energies' mean size. This face is as it was cut. A real clean Ir(100) takes on a denser, nearly hexagonal top layer, which many adsorbates undo, and which wasn't calculated.", "method": "Plane-wave PAW DFT. rev-vdW-DF2 made the structures and vibrations, from starts that learned potentials proposed, and r²SCAN+rVV10, optB88-vdW and RPBE are single points on those structures. optB88-vdW is close kin to rev-vdW-DF2, so their agreement shows little, and RPBE has no dispersion, so it binds large fragments too weakly. A star marks what is adsorbed. Each fragment is alone in its cell on a clean face, where a film that grows is crowded and rough. Energies are electronic, with no zero-point energy unless they say so. The slab is Ir80, with its lowest 48 atoms held, in a cell of 1.19 nm² by 25 Å, with a dipole correction. Its k-mesh is 2×2 shifted for structures and 3×3 shifted for energies, which are extrapolated from a Gaussian smearing of 0.2 eV. Each energy had a search for lower electronic states. rev-vdW-DF2's also tested for a magnet, and the other methods have spin only where it found one. Free molecules and solids were relaxed in rev-vdW-DF2 too, in cells and meshes of their own, and each method has one cutoff for them and the slab. Atoms count as bonded within 1.22 times the sum of their covalent radii plus 0.1 Å, and hollows of different stacking aren't told apart. Wavenumbers are with the slab held still, so by the reduced mass the stretch of a bond to one of its atoms is too low, by up to about half where that atom is much the lighter.", "search": "The learned potential PET-MAD relaxed 112 starts, which were made by docking it at random sites. It then tried 96 changes to the lowest. Another learned potential relaxed 144 more starts. DFT relaxed 2 of the proposed structures.", "known_errors": ["Against 9 binding energies of H, O and small molecules on Ru, Rh and Ir, derived from measurements, the mean absolute error was 0.33 eV (29% of the mean size) in rev-vdW-DF2, 0.49 (43%) in r²SCAN+rVV10, 0.33 (29%) in optB88-vdW and 0.29 (25%) in RPBE. In rev-vdW-DF2, all of them were too strong. RPBE's error is mostly that of NH₃ and two alkanes, which it binds too weakly or not at all. In rev-vdW-DF2, 7 differences between them of over 0.2 eV (0.61 on average) were 25% off, and 100% had the right sign. So rev-vdW-DF2 missed our pass mark (0.2 eV and 25%, with differences under 50% off and 85% right in sign). Trends between faces are barely tested. No measured case had a halogen, a precursor or a large ligand, or was on Mo or a compound.", "A random 75 early fragments were searched again, about three times as hard and from another seed. In rev-vdW-DF2 that found a state over 0.1 eV lower (3% of a mean formation energy) in 6 of them, by at most 0.8 eV. The larger ones among them had had about 50 to 65 starts on PET-MAD, where later ones have 112."], "first_starts_that_became_something_else_on_PET-MAD": {"CH3C(O)CHCO* + O*": 22, "CH3C(O)OCHCO*": 3, "[CH3][C]12[O][C]([O])[CH]1[O]2*": 2, "cyclo[C(CH3)(O)CH(CO)O]*": 1, "others": 5}, "formation_energy_eV": {"reaction": "4 CH4(g) + 3 H2O(g) → CH3C(O)2CHCO* + 9 H2(g)", "rev-vdW-DF2": 3.83, "r²SCAN+rVV10": 4.07, "optB88-vdW": 3.77, "RPBE": 6.36, "range": "2.59 eV, 57% of their mean size (0.30 eV without RPBE)", "signs": "agree"}, "in_rev-vdW-DF2": {"bonded": "O to 2 Ir (×2); O to 1 Ir; C to 1 Ir; C to 2 Ir", "bonds_to_the_slab_Å": {"O6–Ir(s)": [2.05, 2.11], "O7–Ir(s)": [2.0], "C8–Ir(s)": [2.15], "C10–Ir(s)": [2.01, 2.19], "O11–Ir(s)": [2.17, 2.2]}, "own_bonds_Å": {"C1–C5": 1.52, "C5–O6": 1.52, "C5–O7": 1.37, "C5–C8": 1.53, "C8–C10": 1.43, "C10–O11": 1.36}, "bader_charge_e": -1.4, "bader_charges_e": {"C1": 0.04, "C5": 0.91, "O6": -0.86, "O7": -0.97, "C8": -0.08, "C10": 0.37, "O11": -0.97}, "work_function_eV": {"clean": 5.81, "with_it": 5.25}, "d_band_centre_of_the_bonded_atoms_when_clean_eV": -2.02, "largest_move_of_a_slab_atom_Å": 0.21, "wavenumbers_cm-1": "148 172 206 230 249 288 331 356 385 436 468 509 517 563 589 600 645 835 897 926 1010 1051 1106 1129 1173 1314 1347 1423 1429 2962 3038 3042 3045", "poses_and_their_eV_above_it_on_the_structures_mesh": [["O to 2 Ir (×2); O to 1 Ir; C to 1 Ir; C to 2 Ir", 0.0], ["O to 2 Ir (×3); C to 1 Ir; C to 2 Ir", 0.24]], "structure_Å": "C1 0.00 0.00 3.83; H2 0.67 0.82 4.12; H3 0.53 -0.95 3.93; H4 -0.88 -0.01 4.48; C5 -0.44 0.17 2.38; O6 0.85 0.16 1.58; O7 -1.23 -0.89 2.02; C8 -1.08 1.53 2.11; H9 -1.81 1.87 2.86; C10 -0.27 2.50 1.42; O11 -0.35 3.84 1.59; Ir(s) 1.09 -1.18 0.05; Ir(s) 1.10 1.71 0.18; Ir(s) -1.71 -1.11 0.08; Ir(s) -1.77 1.64 0.08; Ir(s) -1.77 4.39 0.04; Ir(s) 1.12 4.42 0.05"}, "run_times": ["a search for a fragment's poses with the learned potential PET-MAD (91 atoms): 1,238 s on 16 vCPUs (Intel Xeon).", "relaxations with a learned potential, and not DFT (91 atoms): 31 s on one shared H100.", "rev-vdW-DF2 relaxation of a slab, 3 runs (80 to 91 atoms): 58 to 198 s each on 16 vCPUs (AMD EPYC, Intel Xeon).", "rev-vdW-DF2 single point on a slab, with a search for lower electronic states, 3 runs (80 to 91 atoms): 29 to 641 s each on 16 vCPUs (AMD EPYC, Intel Xeon).", "r²SCAN+rVV10 single point on a slab, with a search for lower electronic states, 2 runs (80 to 91 atoms): 193 to 231 s each on 16 vCPUs (AMD EPYC).", "optB88-vdW single point on a slab, with a search for lower electronic states, 2 runs (80 to 91 atoms): 49 to 66 s each on 16 vCPUs (AMD EPYC).", "RPBE single point on a slab, with a search for lower electronic states, 2 runs (80 to 91 atoms): 56 to 78 s each on 16 vCPUs (AMD EPYC, Intel Xeon).", "rev-vdW-DF2 force constants of an adsorbate by finite differences in the DFT code, 2 runs (91 atoms): 1,108 to 1,388 s each on 16 vCPUs (Intel Xeon)."]}